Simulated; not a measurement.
{"formula": "MoTe2", "space_group": "P2_1/m", "property": "lattice thermal conductivity", "of": {"temperature_K": 600}, "method": {"name": "the phonons' Boltzmann equation with three-phonon, four-phonon and isotope scattering but none by electrons, and wave-like tunnelling between branches, on forces from r²SCAN+rVV10", "program": "The DFT code, phono3py 4.13 and FourPhonon 1.3, with our own scripts for the force constants", "known_error": "In our test on six metals, against the lattice's part in published calculations that have the electrons' scattering, three came within 15% and three were about 2 to 4 times too high, and four carbides and nitrides that we checked for their high values were 4 to 9 times too high."}, "notes": ["The conductivity is a mean over directions, for the perfect lattice as it is at 0 K, whether or not that survives to this temperature.", "The force constants were fitted to the forces in 118 randomly displaced supercells, without the long-range forces of Born charges, which need a gap.", "Across weak bonds the value is the least sure: in three layered crystals, other random supercells moved it by 11 to 24%, and the ratio of the best direction to the worst by up to 37%.", "The strongest bonds set the cubic forces' share, which says little of a loosely held atom.", "The carriers' medians are weighted by the heat that each mode carries, and that of the free path needn't be the product of the other two. These medians follow whichever modes still carry the heat, so more scattering can raise them.", "The carriers' speed along a direction is only its part that way, and the figures that name no direction are of the mean.", "Branches are counted from the lowest at each wavevector.", "The phonons' mesh has 765 wavevectors, and a listed mode's share of the heat is that of all its equivalent wavevectors together. The modes nearest Γ also stand for the longer waves that the mesh misses, so their shares, and those of the lowest frequencies, depend on the mesh.", "Tunnelling between branches is in the conductivity, and is left out of the shares of the heat and of the medians. Tunnelling isn't calculated again for any figure in grains, with one isotope or without four-phonon scattering.", "The grains' walls are taken to scatter every phonon.", "The heat capacity and the diffusivity too are the vibrations' alone.", "The supercells' electrons are smeared by 0.2 eV, which weakens any anomaly that comes from the Fermi surface.", "Wavevectors q are in the reciprocal axes of the conventional cell.", "The values leave out spin–orbit coupling."], "caution": "Some of these results are doubtful; see the notes after them.", "structure": {"cell": {"a": 6.321, "b": 3.493, "c": 14.178, "beta": 92.65}, "sites": [["Mo", "2e", 0.1791, 0.25, 0.4929], ["Mo", "2e", 0.6807, 0.25, 0.0074], ["Te", "2e", 0.0838, 0.25, 0.1022], ["Te", "2e", 0.4078, 0.25, 0.8549], ["Te", "2e", 0.5614, 0.25, 0.3976], ["Te", "2e", 0.9356, 0.25, 0.645]], "relaxed_in": "r²SCAN+rVV10", "starting_structure": "a calculated one from the Materials Project"}, "values": {"conductivity_W_per_m_K": 3.8, "conductivity_by_axis_W_per_m_K": {"a": 6.2, "b": 4.6, "c": 0.47}, "principal_conductivities_W_per_m_K": [0.45, 4.6, 6.2], "isotopically_pure_conductivity_W_per_m_K": 3.8, "conductivity_in_100_nm_grains_W_per_m_K": 2.7, "lattice_thermal_diffusivity_mm2_per_s": 2.4, "isochoric_heat_capacity_MJ_per_m3_K": 1.57, "heat_carriers": {"median_free_path_nm": 28, "median_speed_km_per_s": 2.2, "median_lifetime_ps": 11, "percent_of_heat_capacity_that_carries_half_the_heat": 2.3}, "heat_carriers_along_the_best_direction": {"median_speed_km_per_s": 2.2, "median_lifetime_ps": 12, "percent_of_heat_capacity_that_carries_half_the_heat": 1.1}, "heat_carriers_along_the_worst_direction": {"median_speed_km_per_s": 1.3, "median_lifetime_ps": 33, "percent_of_heat_capacity_that_carries_half_the_heat": 0.07}, "frequency_below_which_heat_is_carried_cm-1": {"50%": 44, "90%": 89}, "percent_of_heat_by_frequency_cm-1": {"0 to 20": 11, "20 to 40": 35, "40 to 60": 25, "60 to 80": 15, "80 to 100": 7, "100 to 120": 3, "over 120": 4}, "percent_of_heat_by_branch": {"1": 15, "2": 16, "3": 14, "4": 12, "5": 16, "6": 11, "7 to 36": 16}, "modes_that_carry_the_most_heat": [{"branch": 3, "at": "q = (1/9, 0, 0)", "equivalent_wavevectors": 2, "frequency_cm-1": 26, "speed_km_per_s": 4.3, "lifetime_ps": 56, "percent_of_heat": 2.2}, {"branch": 5, "at": "q = (1/9, 1/17, 0)", "equivalent_wavevectors": 4, "frequency_cm-1": 34, "speed_km_per_s": 4.1, "lifetime_ps": 28, "percent_of_heat": 1.6}, {"branch": 4, "at": "q = (1/9, 0, 1/5)", "equivalent_wavevectors": 2, "frequency_cm-1": 26, "speed_km_per_s": 4.3, "lifetime_ps": 50, "percent_of_heat": 1.5}, {"branch": 3, "at": "q = (1/9, 0, −1/5)", "equivalent_wavevectors": 2, "frequency_cm-1": 26, "speed_km_per_s": 4.2, "lifetime_ps": 48, "percent_of_heat": 1.4}, {"branch": 5, "at": "q = (1/9, 1/17, −1/5)", "equivalent_wavevectors": 4, "frequency_cm-1": 35, "speed_km_per_s": 4.0, "lifetime_ps": 25, "percent_of_heat": 1.2}, {"branch": 5, "at": "q = (1/9, 1/17, 1/5)", "equivalent_wavevectors": 4, "frequency_cm-1": 35, "speed_km_per_s": 4.0, "lifetime_ps": 25, "percent_of_heat": 1.2}, {"branch": 2, "at": "q = (1/9, 0, 0)", "equivalent_wavevectors": 2, "frequency_cm-1": 15, "speed_km_per_s": 2.6, "lifetime_ps": 72, "percent_of_heat": 1.0}, {"branch": 2, "at": "q = (0, 1/17, 1/5)", "equivalent_wavevectors": 4, "frequency_cm-1": 15, "speed_km_per_s": 2.6, "lifetime_ps": 46, "percent_of_heat": 1.0}], "heat_capacity_weighted_anharmonic_linewidth_percent_of_frequency": 2.1, "cubic_forces_at_classical_thermal_displacements_percent_of_harmonic": 22, "four_phonon_percent_of_heat_carrying_phonons_scattering": 5, "tunnelling_percent_of_conductivity": 2}, "ground_state": {"method": "r²SCAN+rVV10", "program": "dft", "energy_above_hull_meV_per_atom": 15, "magnetic_order": "none"}, "notes_on_the_results": {"notes": ["The direction of the lowest principal value lies along the normal to a and b.", "In r²SCAN+rVV10 the crystal has no gap, or one of under 0.1 eV. Heat that electrons carry, which is most of a good metal's, is left out, and so is their scattering of phonons. In our test, InAs, InSb and black phosphorus, whose calculated gaps are under 0.1 eV, came within 13% of their measured conductivities. Cu, TiC and θ-TaN came within 15% of the lattice's part in published calculations that have that scattering, but W was 4 times as high. Al was about 2 to 3.5 times as high as published even without it. TiN, HfN, TaC and NbC, which were checked for their high values, were 4 to 9 times as high as published lattice parts.", "The conductivity would be 6% higher without four-phonon scattering, and 8% lower in the relaxation-time approximation.", "Our own correction for the longest sound waves, which phono3py's mesh samples poorly, gives 7% of the conductivity.", "In its harmonic spectrum, by frozen waves, a mode at Γ or on the zone's boundary is too soft, beside the calculation's noise, to be sure of its frequency or that it's real.", "The remaining notes are on the crystal's structure and ground state.", "The crystal lies 15 meV per atom above another structure of this formula, a measured one (COD 9009147) in space group P6_3/mmc."]}, "run_times": {"this_property": ["Drawing of randomly displaced supercells: 2 s on 4 vCPUs (Intel Xeon).", "r²SCAN+rVV10 single point, 122 runs: from 18 s (36 atoms, 28 k-points) to 1.7 min (60 atoms, 28 k-points) on 16 vCPUs (AMD EPYC), summing to 76 min.", "phono3py and FourPhonon, phonon Boltzmann transport with three-phonon scattering and randomly sampled four-phonon processes, after a fit of force constants to given forces (12 atoms, 765 three-phonon q-points): 5.1 min on 16 vCPUs (AMD EPYC).", "Together these used 22 vCPU-hours."]}}